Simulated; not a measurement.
{"formula": "CsCdMoF6", "space_group": "Imma", "property": "orbital make-up of the electronic states", "method": {"name": "r²SCAN+U (U = 2.7 eV on Mo), with Löwdin's projections of the states", "program": "our DFT code", "known_error": "In our tests on eleven compounds of Cr to Ni, VASP's U, which acts on other orbitals than our DFT code's, gave the d states 1 to 9 points more of the valence edge, in one made the lowest empty state another band's, and moved the d states' centre up by up to 0.4 eV and the anion's p down by up to 0.6 in the five where those were compared, while another choice of orbitals often changes a share by 10 to 60% of itself."}, "notes": ["Our DFT code projects the states on free atoms' orbitals, made orthogonal by Löwdin's method, and our own script averages over energy, so counts and shares are approximate.", "A shell's centre is the mean energy of the middle 80% of its filled states, over all its element's atoms, and its marks are the means around their 10% and 90% points. Its count includes its share of the bonds, so a formally empty shell has one too.", "What a shell has below the lowest energy that is counted, as in the 2s bands of N, O and F, is left out, so its count can be short.", "In our tests against measurement (in arXiv:1505.05245 and arXiv:2007.11150), r²SCAN put the d states of Zn and Cd 1.6 to 3.2 eV too high.", "Energies are from the valence-band top, and states are counted down to −12 eV, or −17 for Cs 5p and Cd 4d. A shell may have gaps between its marks, so its centre is a mean and needn't be a level. Weight in a distant band can pull a mark far out, and the centre too.", "The U lowers the filled states of the shell that it acts on and raises the empty ones, so these figures depend on its size.", "The shares of the highest filled and the lowest empty state are means over any states that are degenerate with them. Those within 0.3 eV can differ, since a flatter band nearby can outweigh that state.", "The empty d shell of Cs isn't projected on, so the other atoms' shares take in part of that weight.", "These states are calculated without spin–orbit coupling, which would split Cs 5p.", "The remaining notes are on the crystal's structure and ground state.", "The gap in r²SCAN+U may be too narrow, but a U on Mo or W can also open a gap in a crystal that is really a metal.", "r²SCAN+U can choose the wrong magnetic order, or give one to a crystal that really has none."], "caution": "Some of these results are doubtful; see the notes after them.", "structure": {"cell": {"a": 7.802, "b": 7.828, "c": 11.139}, "sites": [["Cs", "4e", 0, 0.25, 0.6156], ["Cd", "4c", 0.25, 0.25, 0.25], ["Mo", "4a", 0, 0, 0], ["F", "4e", 0, 0.25, 0.3366], ["F", "4e", 0, 0.25, 0.9381], ["F", "16j", 0.1918, 0.0355, 0.1234]], "relaxed_in": "r²SCAN+U (U = 2.7 eV on Mo)", "starting_structure": "a calculated one from the Alexandria database"}, "values": {"filled_shells": {"Cs 5p": {"electrons_per_atom": 6.0, "centre_eV": -7.39, "lower_mark_eV": -7.5, "upper_mark_eV": -7.0}, "Cd 4d": {"electrons_per_atom": 9.9, "centre_eV": -6.67, "lower_mark_eV": -7.4, "upper_mark_eV": -3.9}, "Mo 4d": {"electrons_per_atom": 3.8, "centre_eV": -2.47, "lower_mark_eV": -6.2, "upper_mark_eV": 0.0}, "F 2p": {"electrons_per_atom": 5.7, "centre_eV": -4.16, "lower_mark_eV": -6.2, "upper_mark_eV": -2.7}}, "shares_within_0.3_eV_of_the_valence_band_top_percent": {"Mo 4d": 67, "F 2p": 30, "the rest": 3}, "shares_within_0.3_eV_of_the_conduction_band_bottom_percent": {"F 2p": 6, "Mo 4d": 2, "the rest": 92}, "shares_of_the_highest_filled_state_percent": {"Mo 4d": 65, "F 2p": 31, "the rest": 3}, "shares_of_the_lowest_empty_state_percent": {"F 2p": 4, "Mo 4d": 2, "the rest": 94}}, "ground_state": {"method": "r²SCAN+U", "program": "our DFT code", "energy_above_hull_meV_per_atom": 18, "magnetic_order": "antiferromagnetic"}, "notes_on_the_results": {"notes": ["The highest energy at which Cs 5p holds most of the states is −7.29 eV, with no empty range between that and the next filled states.", "The rest of the states lies in shells that aren't named, such as most elements' outer s, or in no orbital, as between the atoms. At the conduction-band bottom it is so large that the named shells are a poor description. Most metals' empty p shells aren't projected on, so their neighbours' counts and shares take in part of that weight."]}, "run_times": {"this_property": ["Our DFT code, r²SCAN+U single point with density of states (18 atoms, 5×5×5 k-mesh, 10×10×10 k-mesh for the density of states, spin-polarised): 2.5 min on 16 vCPUs (Intel Xeon)."]}}